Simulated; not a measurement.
{"formula": "La2YScO", "space_group": "P4/mmm", "property": "orbital make-up of the electronic states", "method": {"name": "r²SCAN+rVV10, with Löwdin's projections of the states", "program": "our DFT code", "known_error": "In our tests on 61 crystals, our DFT code and VASP agreed within 0.05 eV on a centre and 1 point on a share nine times in ten, but another choice of orbitals often changes a share by 10 to 60% of itself, and typically moves a centre by 0.1 eV, or by 0.3 for an early metal's d and 0.7 for a metal's p."}, "notes": ["Our DFT code projects the states on free atoms' orbitals, made orthogonal by Löwdin's method, and our own script averages over energy, so counts and shares are approximate.", "A shell's centre is the mean energy of the middle 80% of its filled states, over all its element's atoms, and its marks are the means around their 10% and 90% points. Its count includes its share of the bonds, so a formally empty shell has one too.", "What a shell has below the lowest energy that is counted, as in the 2s bands of N, O and F, is left out, so its count can be short.", "Energies are from the Fermi level, and states are counted down to −12 eV. A shell may have gaps between its marks, so its centre is a mean and needn't be a level. Weight in a distant band can pull a mark far out, and the centre too.", "Densities of states are of both spins, and are converged to about 5%, except beside narrow peaks and in dips. Those at the Fermi level are averaged over about 0.1 eV, so beside a steep edge they take in its tail.", "The rest of the states lies in shells that aren't named, such as most elements' outer s, or in no orbital, as between the atoms. Most metals' empty p shells aren't projected on, so their neighbours' counts and shares take in part of that weight.", "The d shells of La, Y and Sc are wide enough to take in part of the neighbours' states, so their weight in the filled states and at the Fermi level can be too high.", "The f shell of La is empty in the free atom, so its count is mixed in from other states, and its weight in the filled states and at the Fermi level depends much on the projection."], "values": {"filled_shells": {"La 5d": {"electrons_per_atom": 2.4, "centre_eV": -1.06, "lower_mark_eV": -3.6, "upper_mark_eV": -0.2}, "La 4f": {"electrons_per_atom": 0.1, "centre_eV": -1.13, "lower_mark_eV": -4.9, "upper_mark_eV": -0.1}, "Y 4d": {"electrons_per_atom": 1.9, "centre_eV": -0.84, "lower_mark_eV": -1.7, "upper_mark_eV": -0.2}, "Sc 3d": {"electrons_per_atom": 1.5, "centre_eV": -1.66, "lower_mark_eV": -5.5, "upper_mark_eV": -0.2}, "O 2p": {"electrons_per_atom": 4.8, "centre_eV": -5.12, "lower_mark_eV": -5.9, "upper_mark_eV": -4.5}}, "states_at_the_fermi_level_per_eV_per_atom": 0.7, "mean_states_per_eV_per_atom_in_ranges_from_the_fermi_level": {"−1.5 to 0 eV": 0.96, "−0.3 to 0 eV": 0.94, "0 to 0.3 eV": 0.61, "0 to 1.5 eV": 1.04}, "shares_at_the_fermi_level_percent": {"La 5d": 41, "Y 4d": 24, "Sc 3d": 18, "La 4f": 5, "the rest": 11}, "states_at_the_fermi_level_per_eV_per_atom_of_its_element": {"La 5d": 0.72, "La 4f": 0.093, "Y 4d": 0.84, "Sc 3d": 0.62, "O 2p": 0.015}}, "structure": {"cell": {"a": 5.423, "c": 4.238}, "sites": [["La", "2e", 0, 0.5, 0.5], ["Y", "1a", 0, 0, 0], ["Sc", "1c", 0.5, 0.5, 0], ["O", "1d", 0.5, 0.5, 0.5]], "relaxed_in": "r²SCAN+rVV10", "starting_structure": "a calculated one from the Alexandria database"}, "ground_state": {"method": "r²SCAN+rVV10", "program": "our DFT code", "energy_above_hull_meV_per_atom": 36, "magnetic_order": "none"}, "notes_on_the_results": {"notes": ["Within 1.5 eV of the Fermi level the density of states, per eV and atom and averaged over about 0.1 eV, is highest (1.56) at +0.90 eV. Within 1.5 eV of the Fermi level it is lowest (0.55) at −1.05 eV."]}, "run_times": {"this_property": ["Our DFT code, r²SCAN+rVV10 single point with density of states (5 atoms, 441 k-points, 2,304-point k-mesh for the density of states): 28 s on 4 vCPUs (AMD EPYC)."]}}